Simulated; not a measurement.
{"formula": "Al2TeSCl2", "space_group": "Cm", "property": "band gap", "method": {"name": "HSE06, without phonons or spin–orbit coupling, but for the values that name the coupling", "program": "dft", "known_error": "In our tests on 150 semiconductors to which it gave 1 to 4 eV, HSE06 missed the measured gap by 0.3 eV on average, and was up to about 1 eV too narrow in ionic ones."}, "notes": ["The change that spin–orbit coupling makes to the gap is from HSE06 made self-consistent with it.", "In our tests on 16 gaps under 4 eV, HSE06 with the coupling was 0.2 eV narrower than measured on average, and it can be 1 eV narrower in an ionic crystal.", "Coordinates of k are in the reciprocal axes of the conventional cell."], "structure": {"cell": {"a": 14.525, "b": 3.849, "c": 6.775, "beta": 118.33}, "sites": [["Al", "2a", 0, 0, 0], ["Al", "2a", 0.3582, 0, 0.1093], ["Te", "2a", 0.5644, 0, 0.2933], ["S", "2a", 0.8216, 0, 0.887], ["Cl", "2a", 0.0452, 0, 0.7474], ["Cl", "2a", 0.2938, 0, 0.3292]], "relaxed_in": "r²SCAN+rVV10", "starting_structure": "a calculated one from the Open Quantum Materials Database"}, "values": {"band_gap_eV": 3.15, "gap_type": "indirect, but nearly direct", "valence_top_at": "zone-boundary point k = (1, 0, 0)", "conduction_bottom_at": "Γ", "least_direct_gap_eV": 3.17, "least_direct_gap_at": "Γ", "band_gap_with_spin_orbit_eV": 3.09, "gap_type_with_spin_orbit": "direct, or nearly so", "least_direct_gap_with_spin_orbit_eV": 3.09}, "ground_state": {"method": "r²SCAN+rVV10", "program": "dft", "energy_above_hull_meV_per_atom": 59, "band_gap_eV": 2.76, "band_gap_with_spin_orbit_eV": 2.7, "magnetic_order": "none"}, "run_times": {"this_property": ["HSE06 single point with band energies (6 atoms, 72 k-points, bands at 4 k-points): 14 s on 16 vCPUs (Intel Xeon).", "HSE06 single point (6 atoms, 36 k-points): 9 s on 16 vCPUs (Intel Xeon).", "HSE06+SOC single point (6 atoms, 36 k-points): 41 s on 16 vCPUs (Intel Xeon).", "Together these used 17 vCPU-minutes."]}}